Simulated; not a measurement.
{"formula": "Hf2N", "space_group": "P-3m1", "property": "electron–phonon coupling and superconductivity", "method": {"name": "Harmonic phonons and their coupling to the electrons by linear response in PBEsol, with spin–orbit coupling, and then the isotropic Eliashberg equations, with an assumed μ* of 0.13, the conventional value (arXiv:cond-mat/9604124), which we take at the phonons' root mean square energy", "program": "dft", "known_error": "In our tests on 11 heavy superconductors it gave 0.4 to 3.4 times the measured transition temperatures, and typically 0.8 times."}, "notes": ["The mesh of phonons stands for a supercell 15 Å wide. The electrons' smearing of 0.4 eV, with which the phonons were calculated, can hide a weak charge-density wave. For the sums over the Fermi surface, the phonons and their coupling were interpolated onto a much denser mesh.", "Our own script gets the gap at 0 K, which is Δ and not 2Δ, from the isotropic transition by Mitrović's fit, the coherence length from that gap, and the penetration depth from λ and the plasma energy, as means over directions for a crystal without defects.", "It's in PBEsol since we don't run r²SCAN's linear response with spin–orbit coupling."], "caution": "Some of these results are doubtful; see the notes after them.", "structure": {"cell": {"a": 3.224, "c": 5.165}, "sites": [["Hf", "2d", "1/3", "2/3", 0.2477], ["N", "1a", 0, 0, 0]], "relaxed_in": "r²SCAN", "starting_structure": "a calculated one from the Alexandria database"}, "values": {"electron_phonon_coupling_lambda": 0.62, "lambda_by_the_element_that_moves": {"Hf": 0.51, "N": 0.11}, "three_lowest_branches_share_of_lambda_percent": 56, "most_strongly_coupled_share_of_the_zone_that_gives_half_of_lambda_percent": 39, "superconducting_temperature_K": 3.2, "superconducting_temperature_at_other_mu_star_K": {"0.10": 4.6, "0.16": 2.1}, "superconducting_temperature_anisotropic_K": 4.0, "superconducting_temperature_by_mcmillans_formula_K": 3.7, "superconducting_temperature_by_allen_and_dynes_formula_K": 3.8, "superconducting_gap_meV": 0.49, "gap_spread_percent": 56, "london_penetration_depth_nm": 60, "coherence_length_nm": 87, "sommerfeld_coefficient_with_phonon_enhancement_mJ_per_K2_per_mol_of_formula_units": 10, "states_of_both_spins_at_fermi_level_per_eV_per_atom": 0.91, "plasma_energy_eV": 4.2, "root_mean_square_fermi_speed_1e6_m_per_s": 0.33, "coupling_weighted_logarithmic_mean_phonon_energy_meV": 17, "coupling_weighted_root_mean_square_phonon_energy_meV": 28, "lambda_times_mean_square_phonon_energy_meV2": 490, "phonon_energy_below_which_half_of_lambda_lies_meV": 15, "highest_phonon_energy_meV": 66}, "ground_state": {"method": "r²SCAN", "program": "dft", "energy_above_hull_meV_per_atom": 0, "magnetic_order": "none"}, "notes_on_the_results": {"notes": ["The values aren't for the structure given, but for the one to which it relaxes again in PBEsol without spin–orbit coupling, where its volume is 1.8% smaller.", "The density of states is averaged over much less than 0.1 eV, and a mean over that range differs from it.", "The anisotropic transition temperature is from equations that let the gap vary over the Fermi surface, and follow the density of states away from the Fermi level. At a quarter of that temperature, the middle 90% of the states at the Fermi level have gaps of 0.44 to 0.76 meV, a spread of 56% of their mean.", "With an eighth of the points on the mesh for the Fermi surface, λ comes out within 1%, and the transition within 0.1 K. The full mesh's density of states is within 3% of the converged one. There were 2 runs, in which the phonons' mesh, the k-points and the Fermi surface's mesh stood for supercells of the following widths. At 12, 37 and 98 Å, some phonons came out imaginary between the calculated wavevectors, and λ was 0.63. The run at 15, 31 and 92 Å gave this result. Since another run had very soft or imaginary phonons, the crystal may be nearly unstable, and the result is rougher than usual. At q = (0, 0, 0.5) and q = (0.5, 0, 0.5) in the reciprocal axes of the cell that is given, where a distortion would double the primitive cell, the phonons are merely interpolated, so an instability there could be missed."]}, "run_times": {"this_property": ["PBEsol single point (3 atoms, 240 k-points): 2 s on 4 vCPUs (AMD EPYC 9R45).", "PBEsol relaxation (3 atoms, 972 k-points, 6 steps): 7 s on 4 vCPUs (Intel Xeon 6975P-C).", "PBEsol relaxation (3 atoms, 5,616 k-points, 8 steps): 20 s on 16 vCPUs (AMD EPYC).", "PBEsol+SOC DFPT electron–phonon coupling with its ground state, Boltzmann resistivity and Eliashberg equations, 2 runs (3 atoms): 8.7 min (600 k-points, 75-point q-mesh, 16,200-point fine k- and q-mesh) and 3.6 h (972 k-points, 36-point q-mesh, 18,432-point fine k- and q-mesh) on 60 vCPUs (Intel Xeon).", "Together these used 223 vCPU-hours."]}}